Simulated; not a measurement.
{"formula": "CsCN5", "space_group": "P2_1/c", "property": "orbital make-up of the electronic states", "method": {"name": "r²SCAN, with Löwdin's projections of the states", "program": "our DFT code", "known_error": "In our tests on 61 crystals, our DFT code and VASP agreed within 0.05 eV on a centre and 1 point on a share nine times in ten, but another choice of orbitals often changes a share by 10 to 60% of itself, and typically moves a centre by 0.1 eV, or by 0.3 for an early metal's d and 0.7 for a metal's p."}, "notes": ["Our DFT code projects the states on free atoms' orbitals, made orthogonal by Löwdin's method, and our own script averages over energy, so counts and shares are approximate.", "A shell's centre is the mean energy of the middle 80% of its filled states, over all its element's atoms, and its marks are the means around their 10% and 90% points. Its count includes its share of the bonds, so a formally empty shell has one too.", "Energies are from the valence-band top, and states are counted down to −12 eV, or −17 for Cs 5p. A shell may have gaps between its marks, so its centre is a mean and needn't be a level. Weight in a distant band can pull a mark far out, and the centre too.", "The shares of the highest filled and the lowest empty state are means over any states that are degenerate with them. Those within 0.3 eV can differ, since a flatter band nearby can outweigh that state.", "The rest of the states lies in shells that aren't named, such as most elements' outer s, or in no orbital, as between the atoms. Most metals' empty p shells aren't projected on, so their neighbours' counts and shares take in part of that weight.", "The empty d shell of Cs isn't projected on, so the other atoms' shares take in part of that weight.", "These states are calculated without spin–orbit coupling, which would split Cs 5p.", "The remaining notes are on the crystal's structure and ground state.", "The gap in r²SCAN is typically 20 to 30% too narrow, by our tests."], "caution": "Some of these results are doubtful; see the notes after them.", "values": {"filled_shells": {"Cs 5p": {"electrons_per_atom": 6.0, "centre_eV": -6.42, "lower_mark_eV": -6.9, "upper_mark_eV": -5.6}, "C 2p": {"electrons_per_atom": 2.1, "centre_eV": -5.7, "lower_mark_eV": -10.5, "upper_mark_eV": -0.7}, "N 2p": {"electrons_per_atom": 3.3, "centre_eV": -3.7, "lower_mark_eV": -9.3, "upper_mark_eV": -0.7}}, "shares_within_0.3_eV_of_the_valence_band_top_percent": {"N 2p": 76, "C 2p": 3, "the rest": 20}, "shares_within_0.3_eV_of_the_conduction_band_bottom_percent": {"N 2p": 96, "C 2p": 1, "the rest": 3}, "shares_of_the_highest_filled_state_percent": {"N 2p": 77, "C 2p": 4, "the rest": 19}, "shares_of_the_lowest_empty_state_percent": {"N 2p": 96, "C 2p": 1, "the rest": 3}}, "structure": {"cell": {"a": 4.438, "b": 8.737, "c": 11.881, "beta": 93.81}, "sites": [["Cs", "4e", 0.0886, 0.0276, 0.1909], ["C", "4e", 0.2729, 0.6432, 0.0158], ["N", "4e", 0.0575, 0.5455, 0.9661], ["N", "4e", 0.3803, 0.6496, 0.1242], ["N", "4e", 0.3971, 0.1823, 0.9769], ["N", "4e", 0.4075, 0.7466, 0.952], ["N", "4e", 0.413, 0.2405, 0.8739]], "relaxed_in": "r²SCAN", "starting_structure": "a measured one from the Crystallography Open Database"}, "ground_state": {"method": "r²SCAN", "program": "our DFT code", "energy_above_hull_meV_per_atom": 244, "magnetic_order": "none"}, "notes_on_the_results": {"notes": ["What a shell has below the lowest energy that is counted, as in the 2s bands of N, O and F, is left out, so its count can be short. That limit may run through a band here, so the marks and centres of C 2p may depend on it.", "The highest energy at which Cs 5p holds most of the states is −6.07 eV, with no empty range between that and the next filled states."]}, "run_times": {"this_property": ["Our DFT code, r²SCAN single point with density of states (28 atoms, 54 k-points, 455-point k-mesh for the density of states): 49 s on 16 vCPUs (AMD EPYC)."]}}